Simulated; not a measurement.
{"formula": "C23H16", "space_group": "P-1", "property": "refractive index and optical absorption", "method": {"name": "r²SCAN+rVV10 by independent particles, moved to HSE06's gap, without excitons, local fields, phonons or spin–orbit coupling", "program": "dft", "known_error": "In our tests on three crystals of molecules or rare-gas atoms the refractive index was 6 to 9% too high, partly because their relaxed cells are denser than the measured ones."}, "notes": ["Local fields, which are strong in a molecule or a molecular ion, would lower the index most along its bonds, and can halve the birefringence.", "The onsets rest on HSE06's gap, which is too narrow in such crystals, and leave out excitons, which lower a real edge and so take back much of that error, or reverse it. In our two tests, that gap lay 0.3 and 0.4 eV above the measured edge of absorption.", "Coordinates of k are in the reciprocal axes of the conventional cell.", "The remaining notes are on the crystal's structure and ground state.", "In a crystal of molecules, the gap in r²SCAN+rVV10 was typically 35 to 45% narrower than by G₀W₀ in our tests."], "values": {"refractive_index_at_long_wavelengths": 1.92, "electronic_permittivity": 3.7, "refractive_index_at_589_nm": 2.02, "refractive_index_at_589_nm_by_polarisation": {"nearly perpendicular to the bc plane": 1.7, "at 17° from c": 2.08, "at 35° from b": 2.23}, "birefringence_at_long_wavelengths": 0.436, "birefringence_at_589_nm": 0.533, "abbe_number": 12, "onset_of_direct_absorption_at_1_per_μm_eV": 3.54, "onset_above_band_gap_eV": 0.1, "onset_of_direct_absorption_at_10_per_μm_eV": 3.56, "direct_absorption_at_589_nm_per_μm": 0, "efficiency_of_an_ideal_solar_cell_0.5_μm_thick_by_direct_absorption_percent": 1.1}, "structure": {"cell": {"a": 8.411, "b": 9.657, "c": 10.088, "alpha": 107.88, "beta": 100.22, "gamma": 105.09}, "sites": [["C", "2i", 0.023, 0.265, 0.4009], ["C", "2i", 0.07, 0.28, 0.2797], ["C", "2i", 0.1084, 0.3794, 0.5372], ["C", "2i", 0.1178, 0.9006, 0.2509], ["C", "2i", 0.1358, 0.7664, 0.1639], ["C", "2i", 0.2032, 0.4093, 0.2917], ["C", "2i", 0.2021, 0.9648, 0.3985], ["C", "2i", 0.2349, 0.6916, 0.222], ["C", "2i", 0.2394, 0.5094, 0.5505], ["C", "2i", 0.2495, 0.4218, 0.1601], ["C", "2i", 0.2549, 0.5518, 0.1249], ["C", "2i", 0.2784, 0.2938, 0.0619], ["C", "2i", 0.2787, 0.551, 0.9889], ["C", "2i", 0.2897, 0.1639, 0.0956], ["C", "2i", 0.2872, 0.526, 0.4293], ["C", "2i", 0.3015, 0.4281, 0.8928], ["C", "2i", 0.303, 0.2971, 0.9264], ["C", "2i", 0.3011, 0.8919, 0.4575], ["C", "2i", 0.3174, 0.043, -0.0006], ["C", "2i", 0.318, 0.7557, 0.3719], ["C", "2i", 0.3321, 0.1714, 0.8297], ["C", "2i", 0.3381, 0.0459, 0.8647], ["C", "2i", 0.4161, 0.6726, 0.4394], ["H", "2i", 0.0015, 0.191, 0.1734], ["H", "2i", 0.0367, 0.954, 0.2038], ["H", "2i", 0.0807, 0.8357, 0.6109], ["H", "2i", 0.0675, 0.7153, 0.0493], ["H", "2i", 0.0693, 0.3684, 0.6314], ["H", "2i", 0.1895, 0.0705, 0.4668], ["H", "2i", 0.2776, 0.1601, 0.1995], ["H", "2i", 0.2844, 0.6533, 0.9638], ["H", "2i", 0.3045, 0.6014, 0.6561], ["H", "2i", 0.3249, 0.4317, 0.7916], ["H", "2i", 0.3258, 0.9457, 0.0288], ["H", "2i", 0.3514, 0.1774, 0.7278], ["H", "2i", 0.3613, 0.9498, 0.791], ["H", "2i", 0.369, 0.9418, 0.5721], ["H", "2i", 0.4867, 0.7449, 0.5523], ["H", "2i", 0.5092, 0.645, 0.3814]], "relaxed_in": "r²SCAN+rVV10", "starting_structure": "a measured one from the Crystallography Open Database"}, "ground_state": {"method": "r²SCAN+rVV10", "program": "dft", "energy_above_hull_meV_per_atom": 149, "magnetic_order": "none"}, "notes_on_the_results": {"notes": ["Every transition is moved up by 0.62 eV, which makes the least direct gap 3.54 eV, as in HSE06. The band gap in HSE06 is 3.45 eV, and without phonons nothing is absorbed between the two.", "The transition across r²SCAN+rVV10's least direct gap, at a point near k = (0.2, 0.05, −0.5), is weak: its Kane energy 2|p|²/m is 0.30 eV, as a mean over polarisations. The first transition at that point whose mean Kane energy is 1 eV or more lies 0.64 eV higher. But absorption is strong just above that gap, so the transition across the least direct gap doesn't describe the edge.", "Some polarisation reaches 1 per μm at 3.54 eV, and at 4.15 eV all of them do, a spread of 0.61 eV. The first polarisation lies at 32° from c and the last at 28° from a, 82° apart.", "Up to 11 eV, the mean ε₂, smoothed by 0.1 eV, has peaks of 7.5 at 4.4 eV, 3.9 at 5.4 eV and 1.2 at 8.0 eV.", "The remaining notes are on the crystal's structure and ground state.", "Its volume ends 6% smaller than in the measured structure from which it began. The calculation leaves out thermal and zero-point expansion."]}, "run_times": {"this_property": ["HSE06 single point with band energies (78 atoms, 12 k-points, bands at 7 k-points): 29 s on 32 vCPUs (AMD EPYC).", "r²SCAN+rVV10 single point with independent-particle optics (78 atoms, 36 k-points, 288 bands, k·p interpolation between the k-points): 1.9 min on 16 vCPUs (Intel Xeon).", "r²SCAN+rVV10 single point with independent-particle optics (78 atoms, 36 k-points, 1 k-point for the optics, 107 empty bands): 44 s on 16 vCPUs (Intel Xeon).", "Together these used 58 vCPU-minutes."]}}